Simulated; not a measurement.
{"fragment": "H", "formula": "H", "covered_by": "N(CH3)2*, 6 in the cell, or 3.9 a nm²", "face": "NbSi₂(10-12)", "about": "Part of a network of reactions for the thermal atomic layer deposition of NbSi2 on itself. The slab was cut from the crystal at rev-vdW-DF2's lattice (a = 4.810, c = 6.607 Å), and is 7.6 Å thick, with its lowest 52% of atoms held and Si outermost. In rev-vdW-DF2 it had the lowest surface energy, by only 1 to 3%, of 24 endings of 6 low-index faces that aren't polar, each in its smallest cell, at chemical potentials midway between those of the film's equilibria with its two neighbouring solids. In rev-vdW-DF2's tests of this slab with Cl, CO and an adatom, a finer k-mesh than the energies' moved an energy of adsorption by up to 0.006 eV (0.5%), a wider cell (where the site was the same) by 0.01 eV (1.0%), and more held layers by 0.03 eV (2.5%), where the percentages are of those energies' mean size.", "method": "Plane-wave PAW DFT in our DFT code. rev-vdW-DF2 made the structures and vibrations, from starts that learned potentials proposed, and r²SCAN+rVV10, optB88-vdW and RPBE are single points on those structures. optB88-vdW is close kin to rev-vdW-DF2, so their agreement shows little. RPBE has no dispersion, so it binds large fragments too weakly, to the slab and to each other. A star marks what is adsorbed. Energies are electronic, with no zero-point energy unless they say so. PET-MAD ran with D3 dispersion. The slab is Nb27Si60, with its lowest 45 atoms held, in a cell of 1.53 nm² by 25 Å, with a dipole correction. Its k-mesh is 2×2 shifted for structures and 3×3 shifted for energies, which are extrapolated from a Gaussian smearing of 0.2 eV. Each energy had a search for lower electronic states. rev-vdW-DF2's also tested for a magnet, and the other methods have spin only where it found one. In a bond or a structure the slab's atoms are marked (s) and the layer's (l), and z is from the slab's highest atom under the layer alone. Atoms count as bonded within 1.22 times the sum of their covalent radii plus 0.1 Å, and hollows of different stacking aren't told apart. Wavenumbers are with the slab held still, so by the reduced mass the stretch of a bond to one of its atoms is too low, by up to about half where that atom is much the lighter. The layer is held still too, so the stretch of a heavy atom's bond to one of its light atoms can be several times too low. The layer's copies are spectators, and whatever the equation names is added to them. Every structure has that same count, which stay whole on the slab but are arranged anew, and its energy is taken against the layer alone, as its own search arranged it, which needn't be the lowest way. What is added can squeeze the spectators into the rest of a small cell, which can cost more than on a wide face at this coverage. Only a metal atom that is added, bare or in a complex, may bond to spectators, and not if one of its ligands is their like. Any other bond to one counts as another species, and so as another step. Whether such a layer would form, or last at a process's temperature, isn't tested here.", "the_layer_alone_in_rev-vdW-DF2": {"copies_by_their_bonds": {"N to 1 Nb and 1 Si": 3, "N to 1 Si": 3}}, "known_errors": ["Against 9 binding energies of H, O and small molecules on Ru, Rh and Ir, derived from measurements, the mean absolute error was 0.33 eV (29% of the mean size) in rev-vdW-DF2, 0.49 (43%) in r²SCAN+rVV10, 0.33 (29%) in optB88-vdW and 0.29 (25%) in RPBE. In rev-vdW-DF2, all of them were too strong. RPBE's error is mostly that of NH₃ and two alkanes, which it binds too weakly or not at all. In rev-vdW-DF2, 7 differences between them of over 0.2 eV (0.61 on average) were 25% off, and 100% had the right sign. So rev-vdW-DF2 missed our pass mark (0.2 eV and 25%, with differences under 50% off and 85% right in sign). Trends between faces are barely tested. No measured case had a halogen, a precursor or a large ligand, or was on Mo or a compound.", "That check is of clean faces. Among spectators only two values were checked, water's binding among O on Ru and CO's barrier to burning among O on Rh (with 0.44 of a layer, against the measured 0.5), and the mean absolute error was 0.18 eV (20% of the mean size) in rev-vdW-DF2, 0.33 (37%) in r²SCAN+rVV10, 0.18 (21%) in optB88-vdW and 0.27 (30%) in RPBE. These are too few for a pass.", "A lower arrangement may exist. A fragment that is no step's reactant has seldom had such a start.", "Of 161 random states and tops on covered faces, a search twice as long from another seed found one lower by over 0.1 eV for 29 (18%), by 1.12 eV at most, and only a higher one for 25. It found one for 1 of the 2 that had none.", "In 14 random cases with no spin in the narrower cells, VASP's r²SCAN+rVV10 gave the saddles' heights over their two ends within 0.008 eV of this program's on average (1.0% of their mean size), and 0.04 eV at worst."], "search": "The learned potential PET-MAD relaxed 62 starts, and then 32 changes to the lowest. Some were set aside, as one of the slab's atoms left its site (2 starts); a spectator broke up (2 starts). Another learned potential relaxed the lowest again. DFT relaxed 3 of the proposed structures.", "reaction": "0.5 H2(g) → H*", "its_energy_eV": {"covered": {"rev-vdW-DF2": -0.41, "r²SCAN+rVV10": -0.51, "optB88-vdW": -0.38, "RPBE": -0.26, "range": "0.25 eV, 64% of their mean size (0.13 eV without RPBE)", "signs": "agree"}, "clean": {"rev-vdW-DF2": -0.45, "r²SCAN+rVV10": -0.54, "optB88-vdW": -0.42, "RPBE": -0.32}}, "rise_from_the_clean_face_eV": {"rev-vdW-DF2": 0.04, "r²SCAN+rVV10": 0.03, "optB88-vdW": 0.04, "RPBE": 0.06, "range": "0.03 eV, of values near zero (0.01 eV without RPBE)", "signs": "too near zero to tell"}, "in_rev-vdW-DF2": {"bonded": "H to 1 Nb and 1 Si", "bonded_on_the_clean_face": "H to 1 Nb and 1 Si", "bonds_to_the_slab_Å": {"H1–Si(s)": [1.66], "H1–Nb(s)": [2.05]}, "bader_charge_e": -0.58, "work_function_eV": {"the_layer_alone": 3.46, "with_it": 3.42}, "wavenumbers_cm-1": "550 902 1339", "to_the_nearest_spectators_Å": ["H1–H(l) 2.47", "H1–H(l) 2.61", "H1–H(l) 2.62"], "structure_Å": "H1 0.00 0.00 0.14; Nb(s) -0.14 -1.30 -1.45; Si(s) 0.70 1.16 -0.82; H(l) -2.11 -0.35 1.37; H(l) -0.63 2.21 1.37; H(l) 2.30 0.83 1.08"}, "run_times": ["a search for a fragment's layers with the learned potential PET-MAD (195 atoms): 8,173 s on 16 vCPUs (AMD EPYC).", "anneals by molecular dynamics, and relaxations with a learned potential, and not DFT (141 atoms): 118 s on one shared H100.", "relaxations with a learned potential, and not DFT, 2 runs (141 to 142 atoms): 1 to 2 s each on one shared H100.", "rev-vdW-DF2 relaxation of a slab in our DFT code, 8 runs (141 to 142 atoms): 110 to 461 s each on 16 vCPUs (AMD EPYC, Intel Xeon).", "rev-vdW-DF2 single point on a slab in our DFT code, with a search for lower electronic states, 3 runs (141 to 142 atoms): 25 to 710 s each on 16 vCPUs (AMD EPYC, Intel Xeon).", "a search for a fragment's poses with the learned potential PET-MAD (88 atoms): 64 s on 16 vCPUs (AMD EPYC).", "a search for a fragment's poses among spectators with the learned potential PET-MAD (142 atoms): 581 s on 16 vCPUs (AMD EPYC).", "r²SCAN+rVV10 single point on a slab in our DFT code, with a search for lower electronic states, 2 runs (141 to 142 atoms): 207 to 465 s each on 16 vCPUs (AMD EPYC, Intel Xeon).", "optB88-vdW single point on a slab in our DFT code, with a search for lower electronic states, 2 runs (141 to 142 atoms): 76 to 77 s each on 16 vCPUs (AMD EPYC, Intel Xeon).", "RPBE single point on a slab in our DFT code, with a search for lower electronic states, 2 runs (141 to 142 atoms): 39 to 77 s each on 16 vCPUs (AMD EPYC).", "rev-vdW-DF2 force constants of an adsorbate by finite differences in our DFT code (142 atoms): 272 s on 16 vCPUs (Intel Xeon)."]}